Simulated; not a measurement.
{"formula": "CaMg14Sb", "space_group": "Amm2", "property": "electric field gradients and quadrupole couplings", "method": {"name": "r²SCAN", "program": "dft", "known_error": "In our tests on 74 crystals, 83 quadrupole couplings of various elements lay typically 10% from the measured ones, and within 25% four times in five, though small ones can be far off."}, "notes": ["The gradients are for atoms at rest. Vzz is the tensor's principal value of largest size. A coupling is the size of eQVzz/h, for the isotope's tabulated quadrupole moment Q (Stone, IAEA, INDC(NDS)-0833, 2021). A site's number counts its element's sites in the structure's order.", "Spin–orbit coupling is left out, which can move the gradients at and beside Sb. In our tests it moved some heavy elements' by next to nothing, and Bi's in Bi₂Se₃ by over half."], "caution": "Some of these results are doubtful; see the notes after them.", "structure": {"cell": {"a": 10.486, "b": 6.32, "c": 11.353}, "sites": [["Ca", "2a", 0, 0, 0], ["Mg", "2b", 0.5, 0, 0.0015], ["Mg", "2b", 0.5, 0, 0.4988], ["Mg", "4c", 0.2448, 0, 0.3377], ["Mg", "4c", 0.2591, 0, 0.8355], ["Mg", "4d", 0, 0.2452, 0.75], ["Mg", "4e", 0.5, 0.2466, 0.252], ["Mg", "8f", 0.2602, 0.2505, 0.09], ["Sb", "2a", 0, 0, 0.5092]], "relaxed_in": "r²SCAN", "starting_structure": "a calculated one from the Alexandria database"}, "values": {"sites": {"Ca": {"Vzz_1e21_V_per_m2": 0.68, "asymmetry": 0.18, "isotope": "43Ca", "quadrupole_coupling_size_MHz": 0.67, "highest_NQR_line_MHz": 0.143}, "Mg1": {"Vzz_1e21_V_per_m2": 0.37, "asymmetry": 0.23, "isotope": "25Mg", "quadrupole_coupling_size_MHz": 1.77, "highest_NQR_line_MHz": 0.525}, "Mg2": {"Vzz_1e21_V_per_m2": null}, "Mg3": {"Vzz_1e21_V_per_m2": 0.4, "asymmetry": 0.36, "isotope": "25Mg", "quadrupole_coupling_size_MHz": 1.93, "highest_NQR_line_MHz": 0.565}, "Mg4": {"Vzz_1e21_V_per_m2": -0.13, "asymmetry": 0.57, "isotope": "25Mg", "quadrupole_coupling_size_MHz": 0.639, "highest_NQR_line_MHz": 0.181}, "Mg5": {"Vzz_1e21_V_per_m2": 1.07, "asymmetry": 0.63, "isotope": "25Mg", "quadrupole_coupling_size_MHz": 5.13, "highest_NQR_line_MHz": 1.44}, "Mg6": {"Vzz_1e21_V_per_m2": null}, "Mg7": {"Vzz_1e21_V_per_m2": 0.53, "asymmetry": 0.86, "isotope": "25Mg", "quadrupole_coupling_size_MHz": 2.54, "highest_NQR_line_MHz": 0.686}, "Sb": {"Vzz_1e21_V_per_m2": -17.7, "asymmetry": 0.82, "Vzz_axis": "along b (towards a neighbouring Ca)", "isotope": "121Sb", "quadrupole_coupling_size_MHz": 232, "highest_NQR_line_MHz": 63.3}}}, "ground_state": {"method": "r²SCAN", "program": "dft", "energy_above_hull_meV_per_atom": 109, "magnetic_order": "none"}, "notes_on_the_results": {"notes": ["In 10²¹ V/m², Vzz comes out as +0.25 (asymmetry 0.22) at Mg2 and +0.22 (asymmetry 0.06) at Mg6. That isn't given as a value, since it changes much with the k-points.", "By Löwdin's projections, Sb's p orbital along the axis of Vzz holds 1.53 electrons, and the two across it 1.50 each on average. These counts move charge from anions to cations, so they compare only between sites with like neighbours, and to about 0.03 electron. In our tests an imbalance of under 0.2 electron followed the gradient poorly.", "At Ca, Mg1, Mg3, Mg4, Mg5 and Mg7, a coarser mesh of k-points may change the gradient by up to a quarter, or by 0.04 × 10²¹ V/m² where it is small.", "Where the asymmetry is near 1, Vzz's sign and axis say little.", "The remaining notes are on the crystal's structure and ground state.", "Learned potentials relaxed some other structures of this formula and put them higher, and DFT didn't calculate them, so one may still be lower."]}, "run_times": {"this_property": ["r²SCAN single point with electric field gradients, 2 runs (16 atoms): 10 s (256 k-points) and 65 s (480 k-points) on 16 vCPUs.", "r²SCAN single point (16 atoms, 648 k-points): 77 s on 16 vCPUs (Intel Xeon).", "Together these used 41 vCPU-minutes."]}}